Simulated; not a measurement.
{"formula": "Ag2Ga2TeSe3", "space_group": "C2", "property": "Seebeck coefficient against doping and temperature", "of": {"carriers": "holes"}, "method": {"name": "Boltzmann equation at a constant relaxation time, on r²SCAN's bands with spin–orbit coupling and without rVV10", "program": "The DFT code and BoltzTraP2 26.3.1", "known_error": "In our tests on 18 doped crystals with gaps under 1 eV in r²SCAN, it missed 76 measured coefficients by 24 μV/K in the median, and nine in ten by under 100."}, "notes": ["BoltzTraP2 interpolated the bands from 377 k-points that symmetry leaves distinct, and misses further points near the edges by about 2 meV.", "Each mass is that of one parabolic band with as many holes and the same conductivity or Seebeck coefficient. Those are of the holes alone, and count the undoped crystal's own among them.", "The values without an axis are for grains of all orientations side by side. In so low a symmetry the axes are the conductivity's principal ones, which are found anew at each doping and temperature.", "While one sign of carrier conducts, the coefficient depends on how the relaxation time changes with energy, and not on its length. The second set of values has scattering in proportion to the density of states, which in doped crystals missed measurements by more, nearly always falling short, and sometimes had the wrong sign.", "Doping only moves the Fermi level in the static crystal's bands, which is crude at 10²¹ per cm³. Phonon drag and polarons are left out, and whether the crystal can be so doped or so heated isn't calculated.", "The remaining notes are on the crystal's structure and ground state.", "r²SCAN+rVV10 puts Cu's and Ag's filled d levels too high, so such a compound's gap is typically 0.6 to 1.1 eV too narrow, and can close."], "caution": "Some of these results are doubtful; see the notes after them.", "values": {"net_doping_per_cm3": [1e+18, 1e+19, 1e+20, 1e+21], "seebeck_coefficient_microvolt_per_K": {"300 K": [411, 230, 113, 56], "600 K": [572, 379, 213, 98], "900 K": [446, 468, 284, 132]}, "seebeck_coefficient_with_scattering_by_density_of_states_microvolt_per_K": {"300 K": [311, 131, 26, -3], "600 K": [437, 248, 87, 5], "900 K": [-385, 282, 151, 28]}, "seebeck_coefficient_by_axis_microvolt_per_K": {"best conducting": {"300 K": [384, 203, 96, 49], "600 K": [543, 351, 192, 91], "900 K": [442, 448, 267, 140]}, "second": {"300 K": [440, 258, 127, 63], "600 K": [591, 397, 221, 109], "900 K": [448, 473, 286, 127]}, "third": {"300 K": [444, 258, 122, 56], "600 K": [598, 403, 231, 94], "900 K": [449, 488, 302, 128]}}, "conductivity_over_relaxation_time_1e18_per_ohm_m_s": {"300 K": [0.059, 0.55, 4.1, 27], "600 K": [0.04, 0.39, 3.5, 24], "900 K": [0.036, 0.29, 2.7, 20]}, "conductivity_over_relaxation_time_by_axis_1e18_per_ohm_m_s": {"best conducting": {"300 K": [0.096, 0.84, 5.0, 28], "600 K": [0.051, 0.5, 4.0, 24], "900 K": [0.04, 0.33, 2.9, 20]}, "second": {"300 K": [0.044, 0.44, 4.0, 27], "600 K": [0.037, 0.37, 3.5, 24], "900 K": [0.035, 0.28, 2.7, 20]}, "third": {"300 K": [0.037, 0.37, 3.3, 26], "600 K": [0.032, 0.32, 3.0, 23], "900 K": [0.032, 0.25, 2.4, 19]}}, "undoped_seebeck_coefficient_microvolt_per_K": {"600 K": -478, "900 K": -341}, "undoped_seebeck_coefficient_with_scattering_by_density_of_states_microvolt_per_K": {"600 K": -657, "900 K": -428}, "undoped_seebeck_coefficient_by_axis_microvolt_per_K": {"best conducting": {"600 K": -447, "900 K": -338}, "second": {"600 K": -491, "900 K": -343}, "third": {"600 K": -502, "900 K": -343}}, "undoped_conductivity_over_relaxation_time_1e18_per_ohm_m_s": {"600 K": 0.0015, "900 K": 0.04}, "undoped_conductivity_over_relaxation_time_by_axis_1e18_per_ohm_m_s": {"best conducting": {"600 K": 0.0017, "900 K": 0.043}, "second": {"600 K": 0.0015, "900 K": 0.04}, "third": {"600 K": 0.0014, "900 K": 0.037}}, "undoped_carriers_of_each_sign_per_cm3": {"600 K": 5600000000000000.0, "900 K": 1.7e+17}, "fermi_level_below_the_valence_band_top_eV": {"300 K": [-0.05, 0.01, 0.11, 0.28], "600 K": [-0.19, -0.07, 0.06, 0.25], "900 K": [-0.37, -0.2, -0.01, 0.22]}, "conductivity_mass_in_electron_masses": {"300 K": [0.48, 0.51, 0.69, 1.0], "600 K": [0.7, 0.72, 0.81, 1.2], "900 K": [0.98, 0.98, 1.0, 1.4]}, "seebeck_mass_in_electron_masses": {"300 K": [0.53, 0.58, 0.9, 1.9], "600 K": [0.93, 0.95, 1.2, 1.8], "900 K": [1.3, 1.3, 1.4, 1.7]}, "highest_power_factor_over_relaxation_time_1e10_W_per_m_K2_s": {"300 K": 8.4, "600 K": 23, "900 K": 35}, "doping_at_that_power_factor_per_cm3": {"300 K": 9e+20, "600 K": 7e+20, "900 K": 7e+20}, "seebeck_coefficient_at_that_power_factor_microvolt_per_K": {"300 K": 59, "600 K": 116, "900 K": 152}, "with_a_coefficient_of_at_least_100_microvolt_per_K": {"highest_power_factor_over_relaxation_time_1e10_W_per_m_K2_s": {"300 K": 5.9}, "doping_at_that_power_factor_per_cm3": {"300 K": 2e+20}, "seebeck_coefficient_at_that_power_factor_microvolt_per_K": {"300 K": 100}}, "gap_of_these_bands_eV": 0.78}, "structure": {"cell": {"a": 12.629, "b": 6.01, "c": 6.144, "beta": 117.71}, "sites": [["Ag", "4c", 0.1343, 0, 0.8754], ["Ga", "4c", 0.1276, 0.4748, 0.3867], ["Te", "2a", 0, 0.7146, 0], ["Se", "2b", 0, 0.2561, 0.5], ["Se", "4c", 0.251, 0.2306, 0.286]], "relaxed_in": "r²SCAN+rVV10", "starting_structure": "a calculated one from the Materials Project"}, "ground_state": {"method": "r²SCAN+rVV10", "program": "dft", "energy_above_hull_meV_per_atom": 12, "magnetic_order": "none"}, "notes_on_the_results": {"notes": ["The undoped crystal's own electrons and holes change the coefficient by 10 μV/K or more up to 10¹⁸ per cm³ at 900 K, and the second set's often at heavier doping and lower temperature too. Those values hang on the gap, and on giving electrons and holes the same relaxation time. r²SCAN usually makes a gap too narrow. HSE06 gives these bands a gap of 1.29 eV.", "The bands have a gap of 0.78 eV, against a gap of 0.85 eV without spin–orbit coupling.", "Within 0.3 eV of their top, the valence bands have maxima at Γ (one valley) and at Γ (one valley, 0.20 eV lower).", "The undoped values hang on the gap, and the coefficient above all on the assumption that electrons and holes have the same relaxation time. At 600 K they hold only for a perfect crystal, since a real one's defects can outnumber so few carriers. At 300 K the gap is too wide for the sums to give them.", "The highest power factor is sought among the dopings of 10¹⁷ to 10²¹ per cm³ that give the coefficient the carriers' own sign, and leave the Fermi level within 0.5 eV of the gap. At 300 K its coefficient is under 100 μV/K in size, so the carriers' own conduction of heat would leave a poor thermoelectric."]}, "run_times": {"this_property": ["r²SCAN single point, 2 runs (8 atoms): 11 s (48 k-points) and 19 s (200 k-points) on 4 vCPUs.", "r²SCAN single point with band energies, 2 runs (8 atoms, 120 k-points): 8 s (bands at 5 k-points) and 81 s (bands at 194 k-points) on 4 vCPUs.", "r²SCAN+SOC single point with band energies, 4 runs (8 atoms, 96 k-points): from 67 s (bands at 40 k-points) to 6.1 min (bands at 131 k-points) on 4 vCPUs, summing to 11 min.", "BoltzTraP2, band interpolation and Boltzmann transport (8 atoms, 10 bands, 377 irreducible k-points): 19 s on 4 vCPUs (AMD EPYC).", "BoltzTraP2, band interpolation and search for valleys (8 atoms, 10 bands, 377 irreducible k-points): 22 s on 4 vCPUs (AMD EPYC).", "Together these used 54 vCPU-minutes."]}}